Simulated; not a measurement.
{"formula": "CaV4O8", "space_group": "C2/m", "property": "electric field gradients and quadrupole couplings", "method": {"name": "r²SCAN+U (U = 1 eV on V)", "program": "dft", "known_error": "In our tests on 74 crystals, none a known magnet or with a U, 83 quadrupole couplings lay typically 10% from the measured ones, but small ones can be far off, and in four salts with nearly degenerate d orbitals Fe's Mössbauer splittings were mostly 1.6 to 3 times too large."}, "notes": ["The gradients are for atoms at rest. Vzz is the tensor's principal value of largest size. A coupling is the size of eQVzz/h, for the isotope's tabulated quadrupole moment Q (Stone, IAEA, INDC(NDS)-0833, 2021). A site's number counts its element's sites in the structure's order.", "The gradients are those of the magnetic state, whose order, uneven filling of the orbitals or slight distortion can give a site a gradient or an asymmetry that the structure's symmetry forbids. Where it makes a site's atoms differ, the largest is given. An NQR line leaves out the hyperfine field of that order, which would split it.", "The remaining notes are on the crystal's structure and ground state.", "In our tests on oxides, the gap in r²SCAN with a U missed measured ones by 0.5 eV on average, and was about as often too wide as too narrow.", "r²SCAN+U can choose the wrong magnetic order, or give one to a crystal that really has none."], "caution": "The crystal's structure or ground state is in some doubt; see the notes after the results.", "structure": {"cell": {"a": 10.045, "b": 5.923, "c": 7.488, "beta": 132.26}, "sites": [["Ca", "2a", 0, 0, 0], ["V", "4h", 0, 0.2411, 0.5], ["V", "4i", 0.2814, 0, 0.5439], ["O", "4i", 0.0074, 0, 0.326], ["O", "4i", 0.512, 0, 0.6908], ["O", "8j", 0.2341, 0.2408, 0.313]], "relaxed_in": "r²SCAN+U (U = 1 eV on V)", "starting_structure": "a calculated one from the Alexandria database"}, "values": {"sites": {"Ca": {"Vzz_1e21_V_per_m2": -4.63, "asymmetry": 0.17, "isotope": "43Ca", "quadrupole_coupling_size_MHz": 4.56, "highest_NQR_line_MHz": 0.975}, "V1": {"Vzz_1e21_V_per_m2": 7.26, "asymmetry": 0.54, "Vzz_axis": "at 58° to its shortest bond (to O)", "isotope": "51V", "quadrupole_coupling_size_MHz": 9.13, "highest_NQR_line_MHz": 1.9}, "V2": {"Vzz_1e21_V_per_m2": 6.39, "asymmetry": 0.16, "Vzz_axis": "at 26° to its shortest bond (to O)", "isotope": "51V", "quadrupole_coupling_size_MHz": 8.04, "highest_NQR_line_MHz": 1.72}, "O1": {"Vzz_1e21_V_per_m2": 0.69, "asymmetry": 0.67, "isotope": "17O", "quadrupole_coupling_size_MHz": 0.428, "highest_NQR_line_MHz": 0.12}, "O2": {"Vzz_1e21_V_per_m2": -2.26, "asymmetry": 0.06, "isotope": "17O", "quadrupole_coupling_size_MHz": 1.4, "highest_NQR_line_MHz": 0.42}, "O3": {"Vzz_1e21_V_per_m2": -1.53, "asymmetry": 0.55, "isotope": "17O", "quadrupole_coupling_size_MHz": 0.947, "highest_NQR_line_MHz": 0.27}}}, "ground_state": {"method": "r²SCAN+U", "program": "dft", "energy_above_hull_meV_per_atom": 90, "magnetic_order": "ferromagnetic", "kind_of_order_is_decided_in_this_method": false}, "notes_on_the_results": {"notes": ["By Löwdin's projections, V1's d orbitals hold 3.27 electrons, and dxy + dx²−y² − (dxz + dyz)/2 − dz² is +0.39, with z along the axis of Vzz; V2's d orbitals hold 3.21 electrons, and dxy + dx²−y² − (dxz + dyz)/2 − dz² is +0.49, with z along the axis of Vzz. These counts move charge from anions to cations, so they compare only between sites with like neighbours, and to about 0.03 electron. A positive imbalance makes Vzz more positive, but uneven p orbitals, which aren't counted, often outweigh it.", "The remaining notes are on the crystal's structure and ground state.", "The magnetic order is undecided, since the lowest states are too close to rank with confidence.", "The electrons with a U may settle in several states, and this is the lowest that a search found in this cell."]}, "run_times": {"this_property": ["r²SCAN+U single point with electric field gradients (13 atoms, 240 k-points, spin-polarised): 24 s on 16 vCPUs (AMD EPYC).", "r²SCAN+U single point (13 atoms, 240 k-points, spin-polarised): 26 s on 16 vCPUs (AMD EPYC).", "Together these used 13 vCPU-minutes."]}}